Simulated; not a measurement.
{"formula": "TlSbP2S6", "space_group": "P2_1", "property": "point defect", "of": {"defect": "S vacancy", "site": ["S", "2a", 0.0897, 0.6964, 0.2291]}, "method": {"name": "r²SCAN+rVV10 supercell at one k-point, searched from several starting structures in PBEsol, corrected for its size, and set against HSE06's band edges", "program": "VASP 6.6.1, with our DFT code for the band edges and the permittivity, and pydefect 0.10.1 for the correction", "known_error": "Seven anion vacancies' levels were 0.6 eV from measured ones on average; formation energies were 0.5 eV off for Schottky and Frenkel pairs, nearly all in halides, and a like calculation of neutral oxygen vacancies was 0.8 eV off."}, "notes": ["The remaining notes are on the crystal's structure and ground state.", "The gap in r²SCAN+rVV10 is typically 20 to 30% too narrow, by our tests."], "caution": "Some of these results are doubtful; see the notes after them.", "values": {"host_band_gap_eV": 2.63, "stable_charges": [2, 1, 0, -1, -2], "transition_levels": [{"charges": "+2/+1", "above_valence_band_eV": 0.63, "below_conduction_band_eV": 2.0}, {"charges": "+1/0", "above_valence_band_eV": 0.66, "below_conduction_band_eV": 1.98}, {"charges": "0/-1", "above_valence_band_eV": 2.11, "below_conduction_band_eV": 0.52}, {"charges": "-1/-2", "above_valence_band_eV": 2.16, "below_conduction_band_eV": 0.47}], "formation_energy_with_fermi_level_at_valence_band_top_eV": {"+2": -0.56, "+1": 0.07, "0": 0.73, "-1": 2.84, "-2": 5.0}, "formation_energy_with_fermi_level_in_mid_gap_eV": 0.73, "growth_for_these_energies": {"favours_the_defect": "most", "chemical_potentials_from_elements_at_0_K_eV": {"S": -0.54}, "in_equilibrium_with": ["elemental P", "elemental Sb", "solid Tl₂SbP₂S₇ (structure by analogy)"]}, "opposite_growth": {"chemical_potentials_from_elements_at_0_K_eV": {"S": -0.15}, "in_equilibrium_with": ["solid TlSbP₂S₇ (structure by analogy)"], "adds_to_formation_energy_eV": 0.39}, "unpaired_electrons": {"+2": 0, "+1": 1, "0": 0, "-1": 1, "-2": 0}, "capture_of_a_carrier": {"charge_before": 1, "captures": "electron", "zero_phonon_line_eV": 1.98, "relaxation_energy_eV": 0.78, "mean_phonon_energy_meV": 38, "huang_rhys_factor": 20.6, "classical_barrier_to_nonradiative_capture_eV": 0.46, "emission_peak_if_radiative_eV": 1.2, "emission_width_at_300_K_eV": 0.51}}, "structure": {"cell": {"a": 6.592, "b": 7.667, "c": 9.597, "beta": 91.13}, "sites": [["Tl", "2a", 0.1898, 0, 0.006], ["Sb", "2a", 0.3159, 0.7119, 0.4834], ["P", "2a", 0.1939, 0.2917, 0.3259], ["P", "2a", 0.3002, 0.5106, 0.1916], ["S", "2a", 0.0707, 0.7062, 0.7529], ["S", "2a", 0.0897, 0.6964, 0.2291], ["S", "2a", 0.1683, 0.4069, 0.5206], ["S", "2a", 0.3309, 0.4247, 0.0003], ["S", "2a", 0.4123, 0.1014, 0.3245], ["S", "2a", 0.441, 0.0863, 0.6991]], "relaxed_in": "r²SCAN+rVV10", "starting_structure": "a calculated one from the Materials Project"}, "ground_state": {"method": "r²SCAN+rVV10", "program": "our DFT code", "energy_above_hull_meV_per_atom": 0, "magnetic_order": "none"}, "notes_on_the_results": {"notes": ["Charges from +4 to −2 were calculated, in a supercell of 60 atoms whose images lie 10.1 Å apart. There, at one mean-value k-point, away from Γ, VASP relaxed 14 defect structures with PBEsol, and then, with r²SCAN+rVV10, the best at each charge that the defect held. A relaxation stops, often at its first step in the second functional, once it is predicted to gain under 4 meV more in the first or 8 meV in the second, and that gain is counted. One that runs out of steps may have up to 50 meV left. The size correction (after Kumagai and Oba) uses a static permittivity of 13 to 24 by axis. Of three sites it is on the one that is lowest at a charge of +2, by 0.38 and 0.49 eV in PBEsol. Its other charges were started only there, and on another site its levels may differ. Of the six sites that S has, only three were calculated.", "Aligned by the mean electrostatic potential, HSE06's valence-band top lies 0.26 eV below r²SCAN+rVV10's, and its conduction-band bottom 0.22 eV above r²SCAN+rVV10's, whose gap is 2.15 eV with the supercell's settings. These values leave out spin–orbit coupling, which narrows the ground state's gap by 0.06 eV. Unless it is said below, a deep level stays put while those edges move, so its depth changes by that edge's shift.", "At a charge of +2, its nearest P (at first 2.03 Å away) moves about 0.4 Å outwards. At a charge of +1, with one unpaired electron and 76% of the atoms' spin on one P and two S, its nearest P (at first 2.03 Å away) moves about 0.1 Å inwards. At a charge of 0, its nearest P (at first 2.03 Å away) moves about 0.3 Å inwards. At a charge of −1, with one unpaired electron and 58% of the atoms' spin on one Sb, its nearest P (at first 2.03 Å away) moves about 0.25 Å inwards. At a charge of −2, its nearest P (at first 2.03 Å away) moves about 0.15 Å inwards.", "At a charge of +1 the defect can capture an electron from the conduction-band bottom, which frees 1.98 eV. The atoms then move, by 5.3 amu^½ Å in mass-weighted distance, and give 0.78 eV to phonons, so the emission peaks at 1.20 eV. Of that relaxation, 0.15 eV is the correction for the cell's size, mostly for the ions' polarisation beyond it. The motion and its forces are only those within the cell. By the forces that set off that motion, the phonons' mean energy is 38 meV, and so the Huang–Rhys factor is 21. That makes the band 0.41 eV wide at half its height in the cold, and 0.51 eV at 300 K. The two states' parabolas cross 0.46 eV up, which is the classical barrier to capture without light. Any error in HSE06's gap passes into these energies. Stiff modes rule the phonons' mean energy, so the Huang–Rhys factor is a lower bound. The electron is taken from its band's edge, though by this method it first traps itself in this crystal, by 0.40 eV, which would lower the zero-phonon line by as much. In our tests in GaN, this method's emission peaks were 0.15 to 0.9 eV too low.", "With the Fermi level less than 0.28 eV above the valence-band top, or less than 0.13 eV below the conduction-band bottom, its energy is below zero, so it would form until it had pushed the Fermi level back.", "By this method, the last electron at a charge of −1 and −2 is bound hardly more deeply, if at all, than one that traps itself in the perfect crystal, which gains 0.40 eV with its self-interaction avoided. So it may belong or pass to the host, and those charges may not be stable. The charges +1 and −1 are stable by 0.03 eV at most, which is within this method's error, so they may not all be stable. In such a compound of Tl, HSE06's gap may be too wide as well as too narrow, and the levels' depths err with it. The edges' error also passes into the formation energies of charged states, and of those with a shallow or localised carrier."]}, "run_times": {"this_property": ["Our DFT code, r²SCAN single point (20 atoms, 24 k-points): 18 s on 4 vCPUs (AMD EPYC).", "Our DFT code, r²SCAN single point (20 atoms, 80 k-points): 13 s on 16 vCPUs (AMD EPYC).", "Our DFT code, r²SCAN single point with band energies, 3 runs (20 atoms, 24 k-points): from 12 s (bands at 20 k-points) to 23 s (bands at 74 k-points) on 16 vCPUs (AMD EPYC), summing to 51 s.", "Our DFT code, HSE06 single point with band energies (20 atoms, 24 k-points, bands at 3 k-points): 1.8 min on 32 vCPUs (Intel Xeon).", "Our DFT code, r²SCAN single point with band energies (20 atoms, 36 k-points, bands at 4 k-points): 36 s on 4 vCPUs (Intel Xeon).", "Our DFT code, r²SCAN DFPT Γ-point phonons, permittivity and Born charges with their ground state (20 atoms, 36 k-points, further k-points of its own for the field's response): 67 s on 16 vCPUs (AMD EPYC).", "pydefect, finite-size charge corrections, 18 runs: 2 to 4 s each on 4 vCPUs, summing to 41 s.", "Its runs, timed or not, include those on the perfect crystal, and any on an element, but not those behind its hull of competing phases."]}}